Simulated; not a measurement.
{"step": "HF* → F* + H*", "covered_by": "F*, 25 in the cell, or 16.3 a nm²", "face": "NbSi₂(10-12)", "about": "Part of a network of reactions for the thermal atomic layer deposition of NbSi2 on itself. The slab was cut from the crystal at rev-vdW-DF2's lattice (a = 4.810, c = 6.607 Å), and is 7.6 Å thick, with its lowest 52% of atoms held and Si outermost. In rev-vdW-DF2 it had the lowest surface energy, by only 1 to 3%, of 24 endings of 6 low-index faces that aren't polar, each in its smallest cell, at chemical potentials midway between those of the film's equilibria with its two neighbouring solids. In rev-vdW-DF2's tests of this slab with Cl, CO and an adatom, a finer k-mesh than the energies' moved an energy of adsorption by up to 0.006 eV (0.5%), a wider cell (where the site was the same) by 0.01 eV (1.0%), and more held layers by 0.03 eV (2.5%), where the percentages are of those energies' mean size.", "method": "Plane-wave PAW DFT in our DFT code. rev-vdW-DF2 made the structures and vibrations, from starts that learned potentials proposed, and r²SCAN+rVV10, optB88-vdW and RPBE are single points on those structures. optB88-vdW is close kin to rev-vdW-DF2, so their agreement shows little. RPBE has no dispersion, so it binds large fragments too weakly, to the slab and to each other. A star marks what is adsorbed. Energies are electronic, with no zero-point energy unless they say so. PET-MAD ran with D3 dispersion. The slab is Nb27Si60, with its lowest 45 atoms held, in a cell of 1.53 nm² by 22.5 Å, with a dipole correction. Its k-mesh is 2×2 shifted for structures and 3×3 shifted for energies, which are extrapolated from a Gaussian smearing of 0.2 eV. Each energy had a search for lower electronic states. rev-vdW-DF2's also tested for a magnet, and the other methods have spin only where it found one. In a bond or a structure the slab's atoms are marked (s) and the layer's (l), and z is from the slab's highest atom under the layer alone. Atoms count as bonded within 1.22 times the sum of their covalent radii plus 0.1 Å, and hollows of different stacking aren't told apart. Wavenumbers are with the slab held still, so by the reduced mass the stretch of a bond to one of its atoms is too low, by up to about half where that atom is much the lighter. The layer is held still too, so the stretch of a heavy atom's bond to one of its light atoms can be several times too low. The layer's copies are spectators, and whatever the equation names is added to them. Every structure has that same count, which stay whole on the slab but are arranged anew, and its energy is taken against the layer alone, as its own search arranged it, which needn't be the lowest way. What is added can squeeze the spectators into the rest of a small cell, which can cost more than on a wide face at this coverage. Only a metal atom that is added, bare or in a complex, may bond to spectators, and not if one of its ligands is their like. Any other bond to one counts as another species, and so as another step. Whether such a layer would form, or last at a process's temperature, isn't tested here. Each reactant and product is at its lowest found, in a cell of its own with the whole layer.", "the_layer_alone_in_rev-vdW-DF2": {"copies_by_their_bonds": {"F to 1 Si": 13, "F to 1 Nb and 1 Si": 10, "F to 2 Nb and 1 Si": 2}, "copies_under_a_slab_atom": 3, "it_rebuilds_the_face": "It moves atoms of the slab by up to about 1.6 Å."}, "search": "The learned potential PET-MAD began 18 scans and 40 guesses with the bonds half made, tried tops in 80 further arrangements of the spectators, and refined the lowest. DFT tried 1 of its lowest paths, and a lower one may exist. Moves between sites, of the spectators too, are taken to be faster than the step.", "known_errors": ["Against 15 barriers of small molecules on Ru, Rh, Ir and NiAl, derived from measurements (three are those of functionals that match molecular beams, one of them RPBE), the mean absolute error was 0.41 eV (46% of the mean size) in rev-vdW-DF2, 0.50 (55%) in r²SCAN+rVV10, 0.35 (39%) in optB88-vdW and 0.16 (18%) in RPBE. On average rev-vdW-DF2 put the 7 from the gas 0.56 eV (77%) too low, the 5 splittings on the surface 0.29 eV (31%) too low and the 3 recombinations 0.28 eV (22%) too high. In rev-vdW-DF2, 29 differences between them of over 0.2 eV (0.87 on average) were 58% off, and 86% had the right sign. So rev-vdW-DF2 missed our pass mark (0.2 eV and 25%, with differences under 50% off and 85% right in sign). RPBE met it. Trends between faces are barely tested. No measured case had a halogen, a precursor or a large ligand, or was on Mo or a silicide.", "That check is of clean faces. Among spectators only two values were checked, water's binding among O on Ru and CO's barrier to burning among O on Rh (with 0.44 of a layer, against the measured 0.5), and the mean absolute error was 0.18 eV (20% of the mean size) in rev-vdW-DF2, 0.33 (37%) in r²SCAN+rVV10, 0.18 (21%) in optB88-vdW and 0.27 (30%) in RPBE. These are too few for a pass.", "A lower arrangement may exist. A fragment that is no step's reactant has seldom had such a start.", "Of 161 random states and tops on covered faces, a search twice as long from another seed found one lower by over 0.1 eV for 29 (18%), by 1.12 eV at most, and only a higher one for 25. It found one for 1 of the 2 that had none.", "In 14 random cases with no spin in the narrower cells, VASP's r²SCAN+rVV10 gave the saddles' heights over their two ends within 0.008 eV of this program's on average (1.0% of their mean size), and 0.04 eV at worst."], "outcome": "The top is a saddle that was converged on DFT's forces, with a negative curvature along its mode. DFT relaxations from its two sides gave the structures before and after it. Those could stop at 0.05 eV/Å, so either may be a shelf and no true minimum.", "top_above_the_reactants_eV": {"covered": {"r²SCAN+rVV10": 1.28, "optB88-vdW": 1.31, "RPBE": 1.67}, "clean": {"rev-vdW-DF2": 0.15, "r²SCAN+rVV10": 0.16, "optB88-vdW": 0.15, "RPBE": 0.34}}, "top_above_the_free_molecule_eV": {"covered": {"r²SCAN+rVV10": 0.96, "RPBE": 1.67, "signs": "agree"}, "clean": {"rev-vdW-DF2": -0.06, "r²SCAN+rVV10": -0.08, "optB88-vdW": -0.08, "RPBE": 0.28}}, "top_above_the_products_eV": {"covered": {"r²SCAN+rVV10": 2.52, "optB88-vdW": 2.31, "RPBE": 2.19}, "clean": {"rev-vdW-DF2": 1.66, "r²SCAN+rVV10": 1.87, "optB88-vdW": 1.68, "RPBE": 1.55}}, "reaction_energy_eV": {"covered": {"rev-vdW-DF2": -0.96, "r²SCAN+rVV10": -1.24, "optB88-vdW": -1.0, "RPBE": -0.52, "range": "0.72 eV, 77% of their mean size (0.28 eV without RPBE)", "signs": "agree"}, "clean": {"rev-vdW-DF2": -1.5, "r²SCAN+rVV10": -1.71, "optB88-vdW": -1.53, "RPBE": -1.21}}, "rise_of_the_top_from_the_clean_face_eV": {"r²SCAN+rVV10": 1.04, "optB88-vdW": 1.09, "RPBE": 1.39, "signs": "agree"}, "rates": {"about": "By transition-state theory, at kT/h over the highest in free energy of the top and the two sides, with no tunnelling, diffusion or count of equivalent paths. Where two fragments meet, a constant is per site, and is to be multiplied by both coverages. The adsorbate's atoms vibrate harmonically on a rigid slab, with imaginary modes and those under 50 cm⁻¹ raised to that, which understates the entropy of what is loosely bound. They leave out the layer's own vibrations and the entropy of its arrangements.", "°C": [200, 300, 400], "forward": {"rev-vdW-DF2_zero_point_change_to_the_top_eV": -0.14, "rev-vdW-DF2_prefactor_over_the_top_at_300_°C_per_s": "3.6e+11", "log10_rate_constant_per_s": {"rev-vdW-DF2": [0.3, 2.2, 3.6], "r²SCAN+rVV10": [-0.6, 1.5, 3.0], "optB88-vdW": [-0.9, 1.3, 2.8], "RPBE": [-4.7, -1.9, 0.1], "range_without_RPBE": [0.9, 0.8]}}, "backward": {"rev-vdW-DF2_zero_point_change_to_the_top_eV": -0.1, "rev-vdW-DF2_prefactor_over_the_top_at_300_°C_per_s": "1.2e+13", "log10_rate_constant_per_s": {"rev-vdW-DF2": [-8.9, -5.0, -2.3], "r²SCAN+rVV10": [-12.8, -8.2, -5.0], "optB88-vdW": [-10.6, -6.4, -3.4], "RPBE": [-9.3, -5.3, -2.5], "range": [3.9, 3.2, 2.7], "range_without_RPBE": [3.9, 3.2, 2.7]}}, "from_the_gas": {"about": "Of an ideal gas that is trapped at every collision, and then either leaves or takes this step, on 15 sites a nm². It assumes a free way to where the path begins, which may be a ready hole in the layer, so the real chance may be orders of magnitude lower.", "collisions_per_site_and_s_at_10_Pa": [18000.0, 16000.0, 15000.0], "log10_chance_per_collision_if_the_way_in_is_free": {"rev-vdW-DF2": [-12.0, -10.3, -9.1], "r²SCAN+rVV10": [-12.1, -10.4, -9.2], "optB88-vdW": [-12.6, -10.8, -9.6], "RPBE": [-19.7, -16.7, -14.5], "range": [7.7, 6.4, 5.4], "range_without_RPBE": [0.6, 0.5, 0.5]}}}, "in_rev-vdW-DF2": {"apart": {"HF*": "it lies clear of the slab", "F*": "F to 1 Si", "H*": "H to 2 Nb"}, "along_the_path": {"before": {"eV_against_the_top_on_the_structures_mesh": -0.91, "parting_F1–H2_Å": 0.94, "bonded": "it lies clear of the slab"}, "top": {"eV_against_the_top_on_the_structures_mesh": 0.0, "parting_F1–H2_Å": 1.17, "bonded": "F to 1 Si; H to 1 Si"}, "after": {"eV_against_the_top_on_the_structures_mesh": -1.16, "parting_F1–H2_Å": 2.52, "bonded": "F to 1 Si; H to 1 Nb and 1 Si"}}, "at_the_top": {"bonds_to_the_slab_Å": {"F1–Si(s)": [1.92], "H2–Si(s)": [1.84]}, "own_bonds_Å": {"F1–H2": 1.17}, "bader_charge_e": -0.39, "bader_charges_e": {"F1": -0.74, "H2": 0.35}, "work_function_eV": {"the_layer_alone": 6.32, "with_it": 6.54}, "wavenumbers_cm-1": "900i 213 262 448 605 1099", "to_the_nearest_spectators_Å": ["F1–F(l) 2.42", "H2–F(l) 2.45", "H2–F(l) 2.62"]}}, "doubts": ["Some of these results are doubtful; see the notes after them."], "notes_on_the_results": {"doubts": ["HF*, with the layer, moves an atom of the slab by about 1.56 Å, so it doesn't simply lie on the face as that was cut.", "F*, with the layer, moves an atom of the slab by about 2.01 Å, so it doesn't simply lie on the face as that was cut.", "H*, with the layer, moves an atom of the slab by about 1.56 Å, so it doesn't simply lie on the face as that was cut.", "In rev-vdW-DF2 1 of 6 starts of H* didn't stay as they were. The lowest of those moved an atom of the surface by 2.3 Å, 0.95 eV below the given state, which may be short-lived.", "The top, with the layer, moves an atom of the slab by about 1.41 Å, so it doesn't simply lie on the face as that was cut."]}, "run_times": ["a search for a fragment's layers with the learned potential PET-MAD (123 atoms): 4,929 s on 16 vCPUs (AMD EPYC).", "anneals by molecular dynamics, and relaxations with a learned potential, and not DFT (112 atoms): 161 s on one shared H100.", "relaxations with a learned potential, and not DFT (112 atoms): 2 s on one shared H100.", "rev-vdW-DF2 relaxation of a slab in our DFT code, 5 runs (112 atoms): 68 to 225 s each on 16 vCPUs (AMD EPYC, Intel Xeon).", "rev-vdW-DF2 single point on a slab in our DFT code, with a search for lower electronic states, 3 runs (112 to 114 atoms): 61 to 387 s each on 16 vCPUs (AMD EPYC, Intel Xeon).", "a search for a fragment's poses with the learned potential PET-MAD (89 atoms): 125 s on 16 vCPUs (AMD EPYC).", "a search for a step's saddles with the learned potential PET-MAD, 2 runs (89 to 114 atoms): 405 to 3,296 s each on 16 vCPUs (AMD EPYC, Intel Xeon).", "a search for a fragment's poses among spectators with the learned potential PET-MAD (114 atoms): 1,586 s on 16 vCPUs (Intel Xeon).", "rev-vdW-DF2 search for a saddle and its ends in our DFT code, with the learned potential PET-MAD choosing the steps (114 atoms): 1,019 s on 16 vCPUs (Intel Xeon).", "r²SCAN+rVV10 single point on a slab in our DFT code, with a search for lower electronic states, 2 runs (112 to 114 atoms): 179 to 329 s each on 16 vCPUs (AMD EPYC, Intel Xeon).", "optB88-vdW single point on a slab in our DFT code, with a search for lower electronic states, 2 runs (112 to 114 atoms): 34 to 61 s each on 16 vCPUs (AMD EPYC).", "RPBE single point on a slab in our DFT code, with a search for lower electronic states, 2 runs (112 to 114 atoms): 45 to 58 s each on 16 vCPUs (AMD EPYC, Intel Xeon).", "rev-vdW-DF2 force constants of an adsorbate by finite differences in our DFT code (114 atoms): 216 s on 16 vCPUs (AMD EPYC)."]}